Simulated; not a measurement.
{"formula": "ZnAlSbTe", "space_group": "R3m", "property": "point defect", "of": {"defect": "interstitial H"}, "method": {"name": "HSE06 supercell at one k-point, with the atoms held where r²SCAN+rVV10 left them after a search in PBEsol, and corrected for its size", "program": "VASP 6.6.1, with our DFT code for the band gap and the permittivities, and pydefect 0.10.1 for the correction", "known_error": "Hydrogen's levels were 0.09 eV from measured ones on average in eight semiconductors."}, "notes": ["Charges from +1 to −1 were calculated, in a supercell of 48 atoms whose images lie 11.5 Å apart. There, at one mean-value k-point, away from Γ, VASP relaxed eleven defect structures with PBEsol, and then, with r²SCAN+rVV10, the best at each charge that the defect held. A relaxation stops, often at its first step in the second functional, once it is predicted to gain under 4 meV more in the first or 8 meV in the second, and that gain is counted. One that runs out of steps may have up to 50 meV left. The size correction (after Kumagai and Oba) uses a static permittivity of 11.0 to 11.2 by axis.", "Only its likeliest places were calculated, so a lower one may have been missed. Only the nearest neighbours are listed, so longer bonds may be left out.", "The remaining notes are on the crystal's structure and ground state.", "The gap in r²SCAN+rVV10 is typically 20 to 30% too narrow, by our tests.", "With spin–orbit coupling a gap in r²SCAN+rVV10 is usually too narrow, so it needn't be nearer the real one than the gap without."], "values": {"host_band_gap_eV": 2.05, "stable_charges": [1, -1], "transition_levels": [{"charges": "+1/-1", "above_valence_band_eV": 0.95, "below_conduction_band_eV": 1.1}]}, "structure": {"cell": {"a": 4.33, "c": 21.197}, "sites": [["Zn", "3a", 0, 0, 0], ["Al", "3a", 0, 0, 0.4969], ["Sb", "3a", 0, 0, 0.1229], ["Te", "3a", 0, 0, 0.6225]], "relaxed_in": "r²SCAN+rVV10", "starting_structure": "a calculated one from the Alexandria database"}, "ground_state": {"method": "r²SCAN+rVV10", "program": "our DFT code", "energy_above_hull_meV_per_atom": 9, "magnetic_order": "none"}, "notes_on_the_results": {"notes": ["VASP then ran HSE06 on three of the defect's structures and on the perfect cell, with the atoms held. Those are the states that were stable in r²SCAN or might become so, and the hybrid hasn't tested any other charge. The valence-band top is the perfect cell's highest level, moved by r²SCAN's step from its k-point to the true top, and the gap of 2.1 eV is HSE06's by our DFT code. These values leave out spin–orbit coupling, which narrows the ground state's gap by 0.22 eV.", "As the Fermi level rises through the gap, the defect's charge goes from +1 to −1. (+1/−1) lies 0.95 eV above the valence-band top and 1.10 eV below the conduction-band bottom. It takes more than one electron at once (negative U), and there the charge 0 lies 0.72 eV higher.", "Counting from the valence-band top, the study from r²SCAN+rVV10's energies, in the same gap, has (+1/−1) at 0.83 eV.", "At a charge of +1, it has 1 Sb at 1.76 Å and 1 Zn at 1.80 Å. At a charge of −1, it has 2 Al at 1.79 to 1.84 Å."]}, "run_times": {"this_property": ["Our DFT code, r²SCAN single point, 2 runs (4 atoms): 4 s (108 k-points) and 7 s (392 k-points) on 4 vCPUs (Intel Xeon 6975P-C).", "Our DFT code, r²SCAN single point with band energies, 3 runs (4 atoms): from 6 s (196 k-points, bands at 4 k-points) to 7 s (108 k-points, bands at 9 k-points) on 4 vCPUs, summing to 20 s.", "Our DFT code, HSE06 single point (4 atoms, 108 k-points): 27 s on 16 vCPUs (AMD EPYC).", "Our DFT code, r²SCAN DFPT Γ-point phonons, permittivity and Born charges with their ground state (4 atoms, 196 k-points, further k-points of its own for the field's response): 30 s on 16 vCPUs (AMD EPYC).", "pydefect, finite-size charge corrections, 13 runs: 2 s each on 4 vCPUs (AMD EPYC), summing to 26 s.", "Its runs, timed or not, include those on the perfect crystal, and the semilocal search for the defect's structures."]}}